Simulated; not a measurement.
{"formula": "CuAlO2", "space_group": "R-3m", "property": "point defect", "of": {"defect": "Cl on O's site"}, "method": {"name": "r²SCAN supercell at one k-point, searched from several starting structures in PBEsol, corrected for its size, and set against HSE06's band edges", "program": "VASP 6.6.1, with our DFT code for the band edges and the permittivity, and pydefect 0.10.1 for the correction", "known_error": "Twenty donors' levels were 0.15 eV from measured ones on average, but the seven deeper than 0.1 eV were 0.4 off and the worst 1.4; formation energies were 0.5 eV off for Schottky and Frenkel pairs, nearly all in halides, and a like calculation of neutral oxygen vacancies was 0.8 eV off."}, "notes": ["Charges from +1 to −1 were calculated, in a supercell of 80 atoms whose images lie 9.9 Å apart. There, at one mean-value k-point, away from Γ, VASP relaxed eight defect structures with PBEsol, and then, with r²SCAN, the best at each charge that the defect held. A relaxation stops, often at its first step in the second functional, once it is predicted to gain under 4 meV more in the first or 8 meV in the second, and that gain is counted. One that runs out of steps may have up to 50 meV left. The size correction (after Kumagai and Oba) uses a static permittivity of 6.7 to 10.2 by axis.", "Cl₂ and O₂ are taken as no richer than at 1000 K and 1 bar, and all else is at 0 K.", "The remaining notes are on the crystal's structure and ground state.", "r²SCAN puts Cu's and Ag's filled d levels too high, so such a compound's gap is typically 0.8 to 1.5 eV too narrow, and can close."], "caution": "Some of these results are doubtful; see the notes after them.", "values": {"host_band_gap_eV": 3.48, "stable_charges": [1, 0], "transition_levels": [{"charges": "+1/0", "above_valence_band_eV": 3.36, "below_conduction_band_eV": 0.12, "kind": "shallow donor"}], "formation_energy_with_fermi_level_at_valence_band_top_eV": {"+1": 2.94, "0": 6.3}, "formation_energy_with_fermi_level_in_mid_gap_eV": 4.68, "growth_for_these_energies": {"favours_the_defect": "most", "chemical_potentials_from_elements_at_0_K_eV": {"Cl": -1.2, "O": -1.76}, "in_equilibrium_with": ["Cl₂ gas at 1000 K and 1 bar", "elemental Cu", "solid Al₂O₃ from the Materials Project"]}}, "structure": {"cell": {"a": 2.845, "c": 16.943}, "sites": [["Cu", "3a", 0, 0, 0], ["Al", "3b", 0, 0, 0.5], ["O", "6c", 0, 0, 0.1098]], "relaxed_in": "r²SCAN", "starting_structure": "a calculated one from the Materials Project"}, "ground_state": {"method": "r²SCAN", "program": "our DFT code", "energy_above_hull_meV_per_atom": 0, "magnetic_order": "none"}, "notes_on_the_results": {"notes": ["Aligned by the mean electrostatic potential, HSE06's valence-band top lies 0.87 eV below r²SCAN's, and its conduction-band bottom 0.35 eV above r²SCAN's, whose gap is 2.26 eV with the supercell's settings. Unless it is said below, a deep level stays put while those edges move, so its depth changes by that edge's shift.", "The level (+1/0) is shallow: no deeper state of its electron was found by a search that began in PBEsol, and a hydrogen-like model with a calculated band mass of 0.72 free-electron masses binds it by roughly 0.12 eV.", "At a charge of +1, it has 1 Cu at 1.95 Å and 3 Al at 2.28 Å, where O had 1 Cu at 1.86 Å and 3 Al at 1.90 Å, and lies 0.3 Å off the site.", "At a charge of −1 the extra electrons spread widely from each of the search's usual starting structures that settled in PBEsol, whose conduction band lies too low. So four distorted starting structures were relaxed again at a k-point where that band lies 0.49 eV higher. None gave a settled structure with those electrons localised in the gap. A DX centre isn't ruled out.", "Only the nearest neighbours are listed, so longer bonds may be left out. HSE06 often makes so wide a gap too narrow, by a few tenths of an eV or, in the widest, by over 2 eV, so levels may lie further from one edge or both than is given, and one just inside the true gap may be missed. The edges' error also passes into the formation energies of charged states, and of those with a shallow or localised carrier."]}, "run_times": {"this_property": ["Our DFT code, r²SCAN single point (4 atoms, 256 k-points): 4 s on 4 vCPUs (Intel Xeon).", "Our DFT code, HSE06 single point with band energies (4 atoms, 256 k-points, bands at 5 k-points): 23 s on 16 vCPUs (AMD EPYC).", "Our DFT code, r²SCAN single point with band energies (4 atoms, 500 k-points, bands at 4 k-points): 5 s on 4 vCPUs (AMD EPYC).", "Our DFT code, r²SCAN DFPT Γ-point phonons, permittivity and Born charges with their ground state (4 atoms, 400 k-points, further k-points of its own for the field's response): 13 s on 4 vCPUs (AMD EPYC).", "pydefect, finite-size charge corrections, 7 runs: 2 s each on 4 vCPUs, summing to 14 s.", "Its runs, timed or not, include those on the perfect crystal, and any on an element, but not those behind its hull of competing phases."]}}